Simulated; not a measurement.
{"series": "Guests put into the same voids of amorphous Ru₄₆W₂₈N₂₆, in which only the guest changes", "guest": "Ti", "host": "amorphous Ru₄₆W₂₈N₂₆", "what": "One extra Ti atom, put in turn into each cell's roomiest void and the roomiest that lies 4.5 Å or more from that, and the lowest way that was found out of the place in which it comes to rest. That can be the site of a host atom, which it has pushed away. These are single hops, often uphill or with neighbours moving too, and not a path across the film.", "method": "Plane-wave PAW DFT in our DFT code, in neutral cells at the host's own lattice, with a Gaussian smearing of 0.1 eV and no vibrational terms. r²SCAN relaxed the atoms to about 0.025 eV/Å, and ran climbing-image elastic bands to 0.06, at the one k-point (¼, ¼, ¼) and without the program's default test that a top has only one unstable direction. Its energies are single points with a search for lower electronic states, on a shifted 2×2×2 mesh, with a smooth cutoff centred on 510 eV, and are extrapolated to no smearing. PBEsol and RPBE have the same structures, scaled to the host's volume in that functional, with no relaxation or search of their own, so a very low barrier can come out negative. They start from r²SCAN's state, or for a foreign guest from V to Ni afresh, with a moment on it.", "search": "The learned potential PET-MAD-S 1.6 let the guest fall, up to six times, to any lower state that it found within 2 Å or behind a barrier under 0.3 eV. It then pulled it in up to 16 directions until it rested in a well 2 Å or more away, and relaxed up to six of those paths. r²SCAN ran up to four of the lowest. From r²SCAN's start, another learned potential then made bands to up to 32 points around the guest, and r²SCAN ran up to three of the lowest. Where r²SCAN met a lower start, both searches proposed again from there, for up to six rounds in all. r²SCAN's lowest band from the last start that moves the guest 1.8 Å or more is given, with any that ends in a well preferred. In 4 of the voids a like guest's result pointed to a much lower path or site, so its path, or its whole structure with this guest in its place, was tried too, with more rounds from any lower start. ", "definitions": "The solution energy is the cell's with the guest, less the host's and that of an atom of the guest's element. Where the host relaxed to a lower state once the guest was taken out, that state is the reference (host_settled_by_eV). The barrier is the path's top over its start, and the top over the element is the sum of those two. Any settling of the glass along the path counts in its top and end. An element's reference is its crystal, relaxed in each functional: hexagonal close-packed Ti. A rate is (kT/h) exp(−barrier/kT), with that prefactor assumed, for a guest that is already at the start. It ignores the hop back, and so is no rate of diffusion. Neighbours lie within 0.45 Å of the sum of the two covalent radii. Charges and volumes are Bader's, and are null where the program warned of unstable basins at or beside the guest, and for Be, whose charges proved erratic. Moments are Hirshfeld's, and in a host that is otherwise no magnet a small one on the cell alone may be an artefact. atoms_near lists those within 3.6 Å of the guest, by their x, y and z from it in Å. band is at the one k-point, and gives each image's distance of the guest from its start in Å, and its energy in eV. Of the other bands, an unfinished one was usually stopped as too high, so its top is no saddle, and one to no well ends under 0.05 eV below its top. band's_warnings are the program's own codes. estimated_change_at_a_relaxed_volume_eV comes from the pressures and the bulk modulus, and isn't included in any value.", "lab_check": "This missed its check. It rests on three loose measurements of Cu's activation energy, with a mark of 25% on average. The last probably includes the energy of solution, and our mean top over the element is 58% under it. We found no value that we could use for amorphous Ta–N, Ta–Si–N, Ti–Si–N, W–N or a carbide. In 32 scored cases in metallic glasses the same barrier was on average 53% off, and too low in all. So these single hops' barriers and rates shouldn't be taken for those of long-range diffusion. No solution energy was checked.", "known_errors": "Sites differ, so in nitrides and carbides a case's mean solution energy has a standard error of about 0.24 eV (34% of its typical size), and its mean barrier one of 0.23 eV (18%). In other hosts those are 0.16 eV (26%) and 0.18 eV (16%). A missed path leaves a barrier too high, and a missed site leaves a solution energy too high and usually its barrier too low. A settling of the glass that no run exposed counts as binding, and leaves a solution energy too low. The later rounds of the search lowered the first round's top by over 0.1 eV in 161 of 791 voids. In 5% of hops the motion across the top is chiefly the host's, so the barrier of the guest's own step may differ. In 15 cases, a search twice as hard from another seed moved 90 solution energies by a mean of 0.24 eV (31% of their mean size): 22 down and 14 up by over 0.1 eV, and at worst by 2.0. It moved 88 barriers by a mean of 0.29 eV (22% of their mean size): 22 down and 24 up by over 0.1 eV, and at worst by 2.5. It moved those 15 cases' mean barriers by a mean of 0.16 eV (12% of their mean size). Going from the one k-point to the mesh moved 1309 barriers of voids and vacancies by a mean of 0.05 eV (5% of their mean size), and a 3×3×3 mesh then moved 16 voids' barriers by a mean of 0.02 eV (1% of their mean size). VASP's r²SCAN, on the same structures, differed from 23 barriers by a mean of 0.005 eV (0.5% of their mean size). The test of a top's order left 13 voids' barriers unchanged, 12 of them in metallic glasses. Three more, in trial cells of nitrides, gave no comparison, as the repeat found a lower start. No larger cell was tried.", "the_host": {"cells": "3 periodic cells with no surface, chosen from four or five for a low energy and no strong Bragg peak, though so small a cell can be partly ordered or demixed. Learned potentials quenched them from the melt (NEP89, under 1 GPa, at about 9 and 30 K/ps; PET-MAD-S 1.6 at about 200 K/ps), with springs to keep hot anions from pairing. The learned PET-MAD-S 1.6 annealed each briefly and kept whichever of 400 or more local disturbances, swaps of unlike atoms among them, lowered it, and r²SCAN relaxed it to about zero stress. Such a glass can still settle further, and a deposited film can be more porous, less pure or crystalline.", "atoms_in_a_cell": {"N": 28, "Ru": 50, "W": 30}, "in_r²SCAN_without_spin": {"density_g_cm3": 13.04, "one_cell's_rough_bulk_modulus_GPa": 260, "states_at_the_Fermi_level_per_eV_and_atom": 0.58, "mean_Bader_charges_e": {"N": -1.32, "Ru": -0.07, "W": 1.34}}}, "over_the_voids": {"solution_energy_eV": {"count": 6, "mean": {"r²SCAN": -2.33, "PBEsol": -2.12, "RPBE": -1.93}, "r²SCAN's_range": [-3.27, -1.32], "r²SCAN's_standard_error": 0.3, "methods'_agreement_beyond_0.05_eV": {"on_each_member's_sign": {"agree": 6, "disagree": 0}, "on_each_pair's_order": {"agree": 13, "disagree": 2}}}, "barrier_eV": {"count": 6, "mean": {"r²SCAN": 1.49, "PBEsol": 1.47, "RPBE": 1.38}, "r²SCAN's_range": [0.87], "r²SCAN's_standard_error": 0.26, "methods'_agreement_beyond_0.05_eV": {"on_each_member's_sign": {"agree": 6, "disagree": 0}, "on_each_pair's_order": {"agree": 13, "disagree": 0, "too_close_to_tell": 2}}}, "top_over_the_element_eV": {"count": 6, "mean": {"PBEsol": -0.66, "RPBE": -0.55}, "r²SCAN's_range": [-1.93], "r²SCAN's_standard_error": 0.42, "methods'_agreement_beyond_0.05_eV": {"on_each_member's_sign": {"agree": 6, "disagree": 0}, "on_each_pair's_order": {"agree": 13, "disagree": 1, "too_close_to_tell": 1}}}}, "voids": [{"cell": 1, "doubts": ["Some of these results are doubtful; see the notes after them."], "solution_energy_eV": {"r²SCAN": -3.27, "PBEsol": -2.69, "RPBE": -2.74}, "barrier_eV": {"r²SCAN": 2.09, "PBEsol": 1.84, "RPBE": 1.89}, "top_over_the_element_eV": {"r²SCAN": -1.18, "PBEsol": -0.85, "RPBE": -0.85}, "end_over_start_eV": {"r²SCAN": 1.67, "RPBE": 1.46}, "log10_of_the_hop's_rate_per_s": {"100 °C": {"r²SCAN": -15.4, "PBEsol": -11.9, "RPBE": -12.6, "spread": 3.5}, "400 °C": {"r²SCAN": -2.5, "PBEsol": -0.6, "RPBE": -1.0, "spread": 1.9}}, "in_r²SCAN": {"start's_distance_from_the_void_Å": 0.5, "at_the_start": {"neighbours": {"N": {"count": 4, "shortest_Å": 1.99, "mean_Å": 2.04}, "Ru": {"count": 4, "shortest_Å": 2.65, "mean_Å": 2.9}, "W": {"count": 6, "shortest_Å": 2.87, "mean_Å": 3.16}}, "charge_e": 1.79, "volume_Å³": 8.4, "moment_μB": 0.0}, "host_atoms_displaced_over_1_Å_at_the_start": {"N": 2}, "rise_in_the_cell's_pressure_on_insertion_GPa": 1.89, "estimated_change_at_a_relaxed_volume_eV": {"solution_energy": -0.06, "barrier": -0.11}, "at_the_top": {"neighbours": {"N": {"count": 2, "shortest_Å": 2.03, "mean_Å": 2.18}, "Ru": {"count": 7, "shortest_Å": 2.46, "mean_Å": 2.7}, "W": {"count": 3, "shortest_Å": 2.56, "mean_Å": 2.94}}, "charge_e": 1.48, "volume_Å³": 9.0, "moment_μB": 0.0, "atoms_near": "N -0.70 1.45 -1.23; N 0.49 -1.00 -2.06; Ru 0.19 -1.31 2.07; Ru 1.33 -2.06 -0.43; W -1.49 -0.45 -2.03; Ru 0.01 2.57 0.52; Ru 1.60 0.94 1.89; Ru -1.43 0.95 2.12; Ru -1.28 -2.61 0.25; Ru -2.93 -0.69 0.33; W 3.08 -0.22 0.42; W -2.58 1.73 -0.47"}, "moving_most_across_the_top": "W, 5.2 Å from the guest", "at_the_end": {"neighbours": {"N": {"count": 2, "shortest_Å": 2.09, "mean_Å": 2.22}, "Ru": {"count": 7, "shortest_Å": 2.57, "mean_Å": 2.73}, "W": {"count": 3, "shortest_Å": 2.61, "mean_Å": 2.98}}, "charge_e": 1.5, "volume_Å³": 9.3, "moment_μB": 0.0}, "jump_Å": 2.27, "neighbours_left_behind": 7, "other_atoms_that_moved_over_1_Å": [], "band": [[0.0, 0.0], [0.1, 0.1], [0.2, 0.79], [1.1, 1.95], [1.7, 1.85], [1.9, 2.07], [2.1, 2.22], [2.1, 2.04], [2.1, 1.9], [2.2, 1.92], [2.3, 1.93]], "band's_warnings": ["neb_end_point"], "other_bands'_tops_eV": ["2.31", "2.31", "2.32", "2.32", "2.65 (unfinished)", "3.63 (unfinished)"], "moved_with_spin": false, "rise_in_the_cell's_pressure_from_start_to_top_GPa": 1.3}, "notes_on_the_results": {"doubts": ["The motion across the top is chiefly that of other atoms, so the barrier of the hopping atom's own step may differ."]}}, {"cell": 1, "solution_energy_eV": {"r²SCAN": -2.71, "PBEsol": -2.62, "RPBE": -2.19}, "barrier_eV": {"r²SCAN": 1.26, "PBEsol": 1.01, "RPBE": 1.19}, "top_over_the_element_eV": {"r²SCAN": -1.45, "PBEsol": -1.61, "RPBE": -1.0}, "end_over_start_eV": {"r²SCAN": 1.06, "PBEsol": 0.66, "RPBE": 0.84}, "log10_of_the_hop's_rate_per_s": {"100 °C": {"r²SCAN": -4.2, "PBEsol": -0.7, "RPBE": -3.1, "spread": 3.5}, "400 °C": {"r²SCAN": 3.7, "PBEsol": 5.6, "RPBE": 4.3, "spread": 1.9}}, "in_r²SCAN": {"start's_distance_from_the_void_Å": 0.7, "at_the_start": {"neighbours": {"N": {"count": 4, "shortest_Å": 2.0, "mean_Å": 2.13}, "Ru": {"count": 4, "shortest_Å": 2.36, "mean_Å": 2.77}, "W": {"count": 5, "shortest_Å": 3.0, "mean_Å": 3.26}}, "charge_e": 1.69, "volume_Å³": 9.0, "moment_μB": 0.0, "atoms_near": "N -0.69 -0.77 -1.71; N 1.30 -1.58 -0.13; N -2.08 0.47 0.27; N 0.43 0.46 2.22; Ru 1.10 2.00 -0.60; Ru -1.55 0.33 2.22; Ru -0.94 1.13 -2.53; W -2.60 -0.98 -1.14; Ru 1.00 -0.48 -2.84; W -2.00 2.30 -0.56; W 2.15 1.22 2.09; N -2.52 -2.20 0.70; N 0.45 -2.33 2.47; W 3.18 -1.19 -0.53; W 1.15 -3.20 0.92; N 3.43 0.29 0.82; N 1.84 2.83 1.11"}, "host_atoms_displaced_over_1_Å_at_the_start": {}, "rise_in_the_cell's_pressure_on_insertion_GPa": 0.83, "estimated_change_at_a_relaxed_volume_eV": {"solution_energy": -0.01, "barrier": 0.0}, "at_the_top": {"neighbours": {"N": {"count": 6, "shortest_Å": 2.01, "mean_Å": 2.26}, "Ru": {"count": 4, "shortest_Å": 2.67, "mean_Å": 3.12}, "W": {"count": 4, "shortest_Å": 2.72, "mean_Å": 2.93}}, "charge_e": 1.75, "volume_Å³": 8.7, "moment_μB": 0.0, "atoms_near": "N -0.28 0.68 -1.87; N -1.83 -0.75 0.43; N 1.93 -0.29 -0.65; N 0.91 -0.75 1.97; N 0.33 -2.44 -0.16; Ru -0.79 1.97 1.62; N -1.89 1.92 -0.02; W 1.93 -1.79 0.68; W -2.24 0.50 -1.52; W -1.03 -1.07 2.33; Ru 1.61 0.96 -2.29; N 1.08 1.98 2.03; Ru -0.38 -0.85 -3.23; W -3.15 0.56 1.32; Ru 2.03 -1.63 -2.29"}, "moving_most_across_the_top": "the guest", "at_the_end": {"neighbours": {"N": {"count": 4, "shortest_Å": 1.98, "mean_Å": 2.01}, "Ru": {"count": 5, "shortest_Å": 2.71, "mean_Å": 3.02}, "W": {"count": 4, "shortest_Å": 2.69, "mean_Å": 2.82}}, "charge_e": 1.68, "volume_Å³": 8.5, "moment_μB": 0.0}, "jump_Å": 2.26, "neighbours_left_behind": 7, "other_atoms_that_moved_over_1_Å": [], "band": [[0.0, 0.0], [0.1, 0.29], [0.5, 0.54], [1.1, 0.96], [1.6, 1.15], [2.1, 1.01], [2.3, 1.03]], "band's_warnings": ["neb_end_point"], "other_bands'_tops_eV": ["1.16", "1.20", "1.50 (unfinished)", "1.69 (unfinished)", "1.89 (unfinished)"], "moved_with_spin": false, "rise_in_the_cell's_pressure_from_start_to_top_GPa": -0.19}}, {"cell": 2, "solution_energy_eV": {"r²SCAN": -1.68, "PBEsol": -1.13, "RPBE": -1.43}, "barrier_eV": {"RPBE": 2.3}, "top_over_the_element_eV": {"PBEsol": 1.25, "RPBE": 0.87}, "end_over_start_eV": {"PBEsol": 2.22, "RPBE": 2.2}, "log10_of_the_hop's_rate_per_s": {"100 °C": {"r²SCAN": -19.3, "PBEsol": -19.3, "RPBE": -18.2, "spread": 1.1}, "400 °C": {"r²SCAN": -4.7, "PBEsol": -4.7, "RPBE": -4.1, "spread": 0.6}}, "in_r²SCAN": {"start's_distance_from_the_void_Å": 1.1, "at_the_start": {"neighbours": {"N": {"count": 2, "shortest_Å": 1.94, "mean_Å": 2.0}, "Ru": {"count": 7, "shortest_Å": 2.53, "mean_Å": 2.9}, "W": {"count": 4, "shortest_Å": 2.97, "mean_Å": 3.13}}, "charge_e": 1.62, "volume_Å³": 9.2, "moment_μB": 0.0}, "host_atoms_displaced_over_1_Å_at_the_start": {"N": 4, "Ru": 1, "W": 1}, "rise_in_the_cell's_pressure_on_insertion_GPa": 4.06, "estimated_change_at_a_relaxed_volume_eV": {"solution_energy": -0.28, "barrier": -0.03}, "at_the_top": {"neighbours": {"N": {"count": 4, "shortest_Å": 2.0, "mean_Å": 2.16}, "Ru": {"count": 6, "shortest_Å": 2.38, "mean_Å": 2.92}, "W": {"count": 6, "shortest_Å": 2.58, "mean_Å": 3.26}}, "charge_e": 1.67, "volume_Å³": 8.3, "moment_μB": 0.0, "atoms_near": "N -0.69 1.61 -0.96; N 0.41 -1.10 -1.76; N 1.85 0.92 -0.68; N -1.91 -1.14 -0.75; Ru 1.96 -0.86 1.04; Ru -0.42 -0.64 2.30; W -1.30 0.11 -2.22; Ru -0.47 2.83 0.82; Ru -2.30 0.96 1.76; W 1.03 -2.84 -0.86; W 2.46 -0.62 -1.88; Ru 1.27 1.30 2.65; W -2.58 2.25 -0.55; Ru 0.30 -3.12 1.50; N 1.41 -1.06 3.02; W -3.57 -0.27 -0.10"}, "moving_most_across_the_top": "the guest", "at_the_end": {"neighbours": {"N": {"count": 4, "shortest_Å": 2.0, "mean_Å": 2.26}, "Ru": {"count": 6, "shortest_Å": 2.38, "mean_Å": 2.9}, "W": {"count": 6, "shortest_Å": 2.54, "mean_Å": 3.17}}, "charge_e": 1.65, "volume_Å³": 8.3, "moment_μB": 0.0}, "jump_Å": 2.47, "neighbours_left_behind": 6, "other_atoms_that_moved_over_1_Å": ["N 1.1"], "band": [[0.0, 0.0], [0.0, 0.03], [0.0, 0.01], [0.1, 0.38], [1.0, 1.52], [2.0, 2.41], [2.5, 2.25]], "band's_warnings": ["neb_end_point"], "other_bands'_tops_eV": ["2.60", "2.69", "2.74 (unfinished)", "3.77 (unfinished)", "3.95 (unfinished)", "3.53 (unfinished)"], "moved_with_spin": false, "rise_in_the_cell's_pressure_from_start_to_top_GPa": 0.19}}, {"cell": 2, "solution_energy_eV": {"r²SCAN": -1.32, "PBEsol": -1.49, "RPBE": -1.11}, "barrier_eV": {"PBEsol": 1.68, "RPBE": 1.35}, "top_over_the_element_eV": {"PBEsol": 0.19, "RPBE": 0.24}, "end_over_start_eV": {"PBEsol": 1.16, "RPBE": 1.01}, "log10_of_the_hop's_rate_per_s": {"100 °C": {"r²SCAN": -6.5, "PBEsol": -9.8, "RPBE": -5.4, "spread": 4.4}, "400 °C": {"r²SCAN": 2.4, "PBEsol": 0.5, "RPBE": 3.0, "spread": 2.5}}, "in_r²SCAN": {"start's_distance_from_the_void_Å": 0.3, "at_the_start": {"neighbours": {"N": {"count": 3, "shortest_Å": 1.99, "mean_Å": 2.06}, "Ru": {"count": 8, "shortest_Å": 2.4, "mean_Å": 2.88}, "W": {"count": 4, "shortest_Å": 2.76, "mean_Å": 3.04}}, "charge_e": 1.58, "volume_Å³": 8.2, "moment_μB": 0.0}, "host_atoms_displaced_over_1_Å_at_the_start": {}, "rise_in_the_cell's_pressure_on_insertion_GPa": 2.12, "estimated_change_at_a_relaxed_volume_eV": {"solution_energy": -0.08, "barrier": -0.08}, "at_the_top": {"neighbours": {"N": {"count": 2, "shortest_Å": 1.92, "mean_Å": 1.92}, "Ru": {"count": 6, "shortest_Å": 2.38, "mean_Å": 2.89}, "W": {"count": 4, "shortest_Å": 2.63, "mean_Å": 2.88}}, "charge_e": 1.53, "volume_Å³": 8.6, "moment_μB": 0.0}, "moving_most_across_the_top": "the guest", "at_the_end": {"neighbours": {"N": {"count": 3, "shortest_Å": 1.9, "mean_Å": 1.99}, "Ru": {"count": 6, "shortest_Å": 2.49, "mean_Å": 2.9}, "W": {"count": 5, "shortest_Å": 2.73, "mean_Å": 2.95}}, "charge_e": 1.65, "volume_Å³": 8.1, "moment_μB": 0.0}, "jump_Å": 2.26, "neighbours_left_behind": 8, "other_atoms_that_moved_over_1_Å": ["W 2.3"], "band": [[0.0, 0.0], [0.2, 0.77], [0.3, 0.9], [0.5, 1.07], [1.1, 1.26], [1.5, 1.32], [1.9, 1.03], [2.1, 0.68], [2.1, 0.86], [2.2, 1.04], [2.3, 0.87]], "band's_warnings": ["neb_end_point"], "other_bands'_tops_eV": ["1.43", "1.57 (unfinished)", "1.80 (unfinished)", "1.97 (unfinished)", "2.43 (unfinished)"], "moved_with_spin": false, "rise_in_the_cell's_pressure_from_start_to_top_GPa": 0.95}}, {"cell": 3, "doubts": ["Some of these results are doubtful; see the notes after them."], "solution_energy_eV": {"r²SCAN": -2.18, "PBEsol": -2.36, "RPBE": -1.72}, "barrier_eV": {"r²SCAN": 0.87, "PBEsol": 0.97, "RPBE": 0.76}, "top_over_the_element_eV": {"r²SCAN": -1.31, "PBEsol": -1.39, "RPBE": -0.96}, "end_over_start_eV": {"r²SCAN": 0.77, "PBEsol": 0.89, "RPBE": 0.67}, "log10_of_the_hop's_rate_per_s": {"100 °C": {"r²SCAN": 1.2, "PBEsol": -0.2, "RPBE": 2.7, "spread": 2.9}, "400 °C": {"r²SCAN": 6.6, "PBEsol": 5.9, "RPBE": 7.5, "spread": 1.6}}, "host_settled_by_eV": {"r²SCAN": 0.34}, "in_r²SCAN": {"start's_distance_from_the_void_Å": 0.6, "at_the_start": {"neighbours": {"N": {"count": 4, "shortest_Å": 2.11, "mean_Å": 2.24}, "Ru": {"count": 4, "shortest_Å": 2.53, "mean_Å": 2.75}, "W": {"count": 4, "shortest_Å": 2.81, "mean_Å": 2.92}}, "charge_e": 1.62, "volume_Å³": 9.2, "moment_μB": 0.0, "atoms_near": "N 1.94 -0.61 -0.57; N 0.90 1.91 -0.47; N -1.51 1.43 0.63; N -0.69 0.06 -2.41; Ru -2.35 0.14 -0.92; Ru 1.41 0.62 -2.16; Ru 0.22 -2.00 1.86; W -1.71 0.22 2.22; W 2.64 1.00 0.51; N -2.25 -1.82 -0.51; W 1.32 -2.65 -0.33; W -0.90 2.78 -0.78; Ru 0.80 0.49 2.93; N -1.72 -1.74 2.31; N 1.12 -2.25 -2.26; N 1.86 1.97 2.05"}, "host_atoms_displaced_over_1_Å_at_the_start": {"N": 1}, "rise_in_the_cell's_pressure_on_insertion_GPa": 0.55, "estimated_change_at_a_relaxed_volume_eV": {"solution_energy": -0.02, "barrier": -0.08}, "at_the_top": {"neighbours": {"N": {"count": 3, "shortest_Å": 1.97, "mean_Å": 2.04}, "Ru": {"count": 6, "shortest_Å": 2.49, "mean_Å": 2.88}, "W": {"count": 3, "shortest_Å": 2.67, "mean_Å": 2.87}}, "charge_e": 1.55, "volume_Å³": 9.3, "moment_μB": 0.0, "atoms_near": "N -1.60 -0.53 1.02; N -0.02 1.75 -0.98; N 1.85 -0.67 -0.82; Ru -0.23 -2.20 1.13; Ru -1.74 1.79 0.40; W 0.99 0.34 -2.46; W 2.15 -1.12 1.14; Ru -2.66 -0.65 -0.63; Ru 1.02 -2.36 -1.40; N 2.77 0.86 0.85; Ru 2.07 2.14 -0.67; W -1.78 1.58 -2.20; Ru 0.99 -0.53 3.28; N -0.86 0.28 -3.40"}, "moving_most_across_the_top": "N, 2.0 Å from the guest", "at_the_end": {"neighbours": {"N": {"count": 3, "shortest_Å": 2.04, "mean_Å": 2.08}, "Ru": {"count": 6, "shortest_Å": 2.49, "mean_Å": 2.89}, "W": {"count": 3, "shortest_Å": 2.72, "mean_Å": 2.89}}, "charge_e": 1.55, "volume_Å³": 9.5, "moment_μB": 0.0}, "jump_Å": 2.36, "neighbours_left_behind": 8, "other_atoms_that_moved_over_1_Å": [], "band": [[0.0, 0.0], [0.2, 0.12], [0.7, 0.28], [0.9, 0.31], [1.3, 0.31], [1.6, 0.46], [2.0, 0.79], [2.2, 0.84], [2.3, 0.8], [2.4, 0.75]], "other_bands'_tops_eV": ["0.84", "1.03 (unfinished)", "1.86 (unfinished)", "2.16 (unfinished)", "2.97 (unfinished)", "1.08 (unfinished)"], "moved_with_spin": false, "rise_in_the_cell's_pressure_from_start_to_top_GPa": 1.27}, "notes_on_the_results": {"doubts": ["The host settled by 0.3 eV around this guest, so its cell is no longer quite the one that other guests met."]}}, {"cell": 3, "solution_energy_eV": {"r²SCAN": -2.82, "PBEsol": -2.46, "RPBE": -2.4}, "barrier_eV": {"r²SCAN": 0.89, "PBEsol": 0.92, "RPBE": 0.78}, "top_over_the_element_eV": {"r²SCAN": -1.93, "PBEsol": -1.54, "RPBE": -1.62}, "end_over_start_eV": {"r²SCAN": 0.62, "PBEsol": 0.6, "RPBE": 0.47}, "log10_of_the_hop's_rate_per_s": {"100 °C": {"r²SCAN": 0.9, "PBEsol": 0.5, "RPBE": 2.4, "spread": 1.9}, "400 °C": {"r²SCAN": 6.5, "PBEsol": 6.3, "RPBE": 7.3, "spread": 1.0}}, "in_r²SCAN": {"start's_distance_from_the_void_Å": 1.2, "at_the_start": {"neighbours": {"N": {"count": 3, "shortest_Å": 2.03, "mean_Å": 2.12}, "Ru": {"count": 6, "shortest_Å": 2.64, "mean_Å": 3.0}, "W": {"count": 5, "shortest_Å": 3.07, "mean_Å": 3.21}}, "charge_e": 1.73, "volume_Å³": 9.5, "moment_μB": 0.0}, "host_atoms_displaced_over_1_Å_at_the_start": {"N": 2, "Ru": 4, "W": 2}, "rise_in_the_cell's_pressure_on_insertion_GPa": 3.09, "estimated_change_at_a_relaxed_volume_eV": {"solution_energy": -0.18, "barrier": -0.11}, "at_the_top": {"neighbours": {"N": {"count": 2, "shortest_Å": 2.01, "mean_Å": 2.13}, "Ru": {"count": 6, "shortest_Å": 2.44, "mean_Å": 2.88}, "W": {"count": 3, "shortest_Å": 2.94, "mean_Å": 3.2}}, "charge_e": 1.62, "volume_Å³": 10.0, "moment_μB": 0.0, "atoms_near": "N -2.00 -0.12 0.00; N 0.15 1.98 1.05; Ru 1.58 0.74 1.70; Ru 0.34 0.32 -2.43; Ru 2.46 0.55 -0.84; Ru 0.28 -1.40 2.54; W -2.14 0.77 -1.86; N 1.25 -2.49 1.23; W -2.44 -0.69 1.85; N -2.09 2.41 -0.56; Ru 2.83 -1.55 0.62; N -1.18 -0.05 3.12; Ru 1.31 3.23 -0.22; W -1.60 2.84 1.36; N -2.09 -2.83 -0.64; Ru 0.95 -2.37 -2.51"}, "moving_most_across_the_top": "the guest", "at_the_end": {"neighbours": {"N": {"count": 3, "shortest_Å": 2.01, "mean_Å": 2.12}, "Ru": {"count": 7, "shortest_Å": 2.5, "mean_Å": 2.96}, "W": {"count": 3, "shortest_Å": 2.68, "mean_Å": 2.91}}, "charge_e": 1.6, "volume_Å³": 9.6, "moment_μB": 0.0}, "jump_Å": 1.91, "neighbours_left_behind": 7, "other_atoms_that_moved_over_1_Å": [], "band": [[0.0, 0.0], [0.2, 0.08], [0.4, 0.21], [0.7, 0.47], [1.1, 0.86], [1.3, 0.92], [1.5, 0.91], [1.8, 0.83], [1.9, 0.68]], "other_bands'_tops_eV": ["2.32", "2.71 (unfinished)", "2.72 (unfinished)", "3.07 (unfinished)"], "moved_with_spin": false, "rise_in_the_cell's_pressure_from_start_to_top_GPa": 0.86}}], "run_times": ["a search for paths on the learned potential PET-MAD-S 1.6 (109 atoms): 3,598 s on 16 vCPUs (AMD EPYC).", "r²SCAN relaxations and elastic bands in our DFT code, for a guest in a void, 28 runs (109 atoms): 32 to 223 s each on one H100.", "searches for saddles and their ends with a learned potential, and not DFT, 11 runs (109 atoms): 24 to 148 s each on one shared H100.", "a search for paths on the learned potential PET-MAD-S 1.6, 7 runs (109 atoms): 1,432 to 2,893 s each on 4 vCPUs (AMD EPYC, AMD EPYC 9755).", "searches for lower electronic states, and single points in r²SCAN, PBEsol and RPBE, in our DFT code, 8 runs (108 to 109 atoms): 40 to 129 s each on one H100.", "r²SCAN relaxation of an element's crystal in our DFT code (2 atoms): 12 s on 8 vCPUs (AMD EPYC).", "PBEsol relaxation of an element's crystal in our DFT code (2 atoms): 8 s on 8 vCPUs (AMD EPYC).", "RPBE relaxation of an element's crystal in our DFT code (2 atoms): 8 s on 8 vCPUs (AMD EPYC).", "searches for lower electronic states, and single points in r²SCAN, PBEsol and RPBE, in our DFT code, 2 runs (108 atoms): 39 to 40 s each on one H200."]}